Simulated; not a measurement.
{"formula": "CdSnSbP", "space_group": "Cc", "property": "point defect", "of": {"defect": "C on P's site"}, "method": {"name": "HSE06 supercell at one k-point, with the atoms held where r²SCAN+rVV10 left them after a search in PBEsol, and corrected for its size", "program": "VASP 6.6.1, with our DFT code for the band gap and the permittivities, and pydefect 0.10.1 for the correction", "known_error": "Only two deep acceptors' levels were checked, which were 0.06 and 0.13 eV deeper than measured."}, "notes": ["Charges from +1 to −1 were calculated, in a supercell of 48 atoms whose images lie 11.5 Å apart. There, at one mean-value k-point, away from Γ, VASP relaxed eleven defect structures with PBEsol, and then, with r²SCAN+rVV10, the best at each charge that the defect held. A relaxation stops, often at its first step in the second functional, once it is predicted to gain under 4 meV more in the first or 8 meV in the second, and that gain is counted. One that runs out of steps may have up to 50 meV left. The size correction (after Kumagai and Oba) uses a static permittivity of 13.7 to 14.7 by axis, from our DFT code's perturbation theory with r²SCAN. That functional gives this crystal a direct gap of only 0.31 eV, so the permittivity is a rough one, from a coarse k-mesh that avoids the points of high symmetry.", "Only the nearest neighbours are listed, so longer bonds may be left out.", "A shallow level's depth isn't the hybrid's own, since the model takes its mass and permittivity from the study in r²SCAN."], "caution": "Some of these results are doubtful; see the notes after them.", "structure": {"cell": {"a": 8.801, "b": 8.81, "c": 7.432, "beta": 125.24}, "sites": [["Cd", "4a", 0, 0.1485, 0], ["Sn", "4a", 0.0355, 0.3877, 0.5012], ["Sb", "4a", 0.1457, 0.121, 0.7504], ["P", "4a", 0.1446, 0.3806, 0.251]], "relaxed_in": "r²SCAN+rVV10", "starting_structure": "a calculated one from the Open Quantum Materials Database"}, "values": {"host_band_gap_eV": 0.59, "stable_charges": [0, -1], "transition_levels": [{"charges": "0/-1", "above_valence_band_eV": 0.02, "below_conduction_band_eV": 0.57, "kind": "shallow acceptor"}]}, "ground_state": {"method": "r²SCAN+rVV10", "program": "our DFT code", "energy_above_hull_meV_per_atom": 20, "magnetic_order": "none"}, "notes_on_the_results": {"notes": ["VASP then ran HSE06 on two of the defect's structures and on the perfect cell, with the atoms held. Those are the states that were stable in r²SCAN or might become so, and the hybrid hasn't tested any other charge. The valence-band top is the perfect cell's highest level, moved by r²SCAN's step from its k-point to the true top, and the gap of 0.6 eV is HSE06's by our DFT code. These values leave out spin–orbit coupling, which narrows the ground state's gap by 0.07 eV.", "As the Fermi level rises through the gap, the defect's charge goes from 0 to −1. (0/−1) is shallow: no deeper state of its hole was found, and a hydrogen-like model with a calculated band mass of 0.26 free-electron masses binds it by roughly 0.018 eV. No positive state was found to be stable in the gap.", "Counting from the valence-band top, the study from r²SCAN+rVV10's energies, in the same gap, has (0/−1) shallow, about 0.018 eV from the valence-band top by a hydrogen-like model.", "At a charge of −1, it has 2 Sn at 2.17 Å and 2 Cd at 2.25 Å, where P had 2 Sn at 2.54 Å and 2 Cd at 2.56 Å.", "In HSE06 some of the charge is in a band at a charge of 0, so that state is left out.", "These further numbers aren't settled. A state at a charge of 0 isn't counted, since some of the charge is in a band. If it is counted, then by HSE06's own states, at 0 and −1, (0/−1) lies 0.08 eV inside the valence band. The energy of so spread a hole depends on the cell. At its one k-point, the perfect crystal's highest filled level lies 0.33 eV below the valence-band top, and the hole gains up to 0.09 eV by exchange with itself.", "The remaining notes are on the crystal's structure and ground state.", "In r²SCAN+rVV10, a gap as narrow as this crystal's is often half the real one, or less."]}, "run_times": {"this_property": ["Our DFT code, r²SCAN single point, 2 runs (8 atoms): 9 s (36 k-points) and 16 s (180 k-points) on 4 vCPUs (Intel Xeon 6975P-C).", "Our DFT code, r²SCAN single point with band energies, 5 runs (8 atoms): from 8 s (100 k-points, bands at 1 k-point) to 52 s (100 k-points, bands at 177 k-points) on 4 vCPUs, summing to 1.8 min.", "Our DFT code, HSE06 single point with band energies (8 atoms, 75 k-points, bands at 4 k-points): 2.3 min on 16 vCPUs (AMD EPYC).", "Our DFT code, r²SCAN DFPT permittivity and Born charges with their ground state (8 atoms, 32 k-points): 2.9 min on 4 vCPUs (AMD EPYC 9R45).", "Our DFT code, r²SCAN DFPT Γ-point phonons with their ground state (8 atoms, 32 k-points): 21 min on 4 vCPUs (AMD EPYC 9R45).", "pydefect, finite-size charge corrections, 12 runs: 2 to 3 s each on 4 vCPUs, summing to 31 s.", "Its runs, timed or not, include those on the perfect crystal, and the semilocal search for the defect's structures."]}}